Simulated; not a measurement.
{"formula": "Sc2MgHfAs4", "space_group": "P2/m", "property": "relaxed structure and formation energy", "method": {"name": "r²SCAN", "program": "dft", "known_error": "On compounds other than oxides and halides in our tests, it missed measured formation enthalpies by 0.06 eV per atom and volumes by 1.6% on average. Its competing phases and elements may have used any of our builds. Put on one zero, their energies agreed within 0.13 meV per atom in nine of ten, but about one magnetic run in fifty ended in another state."}, "notes": ["A learned potential took the relaxation's first steps, and DFT finished it. No distortion of lower symmetry was looked for, except any that an order of spins or orbitals brings, so the crystal may be unstable against one.", "The values with spin–orbit coupling rest on a further run, with no atom moved. All the others leave it out.", "The hull is built from a list of measured and predicted phases of these elements, in the same method. Most of those were relaxed by a learned potential and then loosely by DFT, which in a few left the potential's cell as it was.", "In our tests the cohesive energies of 22 transition metals missed by 0.4 eV per atom on average, and a compound carries its elements' errors in proportion.", "The states at the Fermi level are averaged over about 0.1 eV.", "A label such as Sc1 counts that element's sites, in the structure's order.", "Our list of phases has no other structure of this formula, so none was compared."], "structure": {"cell": {"a": 6.689, "b": 3.862, "c": 6.717, "beta": 109.53}, "sites": [["Sc", "1a", 0, 0, 0], ["Sc", "1f", 0, 0.5, 0.5], ["Mg", "1e", 0.5, 0.5, 0], ["Hf", "1g", 0.5, 0, 0.5], ["As", "2m", 0.2515, 0, 0.7473], ["As", "2n", 0.2512, 0.5, 0.2536]], "relaxed_in": "r²SCAN", "before_relaxation": {"source": "a calculated one from the Alexandria database", "space_group": "P2/m", "cell": {"a": 6.705, "b": 3.875, "c": 6.747, "beta": 109.56}, "sites": [["Sc", "1a", 0, 0, 0], ["Sc", "1f", 0, 0.5, 0.5], ["Mg", "1e", 0.5, 0.5, 0], ["Hf", "1g", 0.5, 0, 0.5], ["As", "2m", 0.2514, 0, 0.7475], ["As", "2n", 0.2507, 0.5, 0.2534]]}}, "values": {"formation_energy_eV_per_atom": -1.247, "energy_above_hull_meV_per_atom": 26, "cohesive_energy_eV_per_atom": 4.7, "band_gap_eV": 0.0, "states_at_fermi_level_per_eV_per_atom": 0.12, "unenhanced_sommerfeld_coefficient_mJ_per_K2_per_mol_of_atoms": 0.28, "density_g_per_cm3": 6.02, "volume_Å3_per_atom": 20.44, "magnetic_order": "none", "formation_energy_with_spin_orbit_eV_per_atom": -1.247, "band_gap_with_spin_orbit_eV": 0.0, "states_at_fermi_level_with_spin_orbit_per_eV_per_atom": 0.12, "dimensions_of_bonding": 3, "is_polar": false, "nearest_neighbours_Å": {"Hf–As": 2.71, "Sc–As": 2.72, "Mg–As": 2.74}, "neighbours": {"Sc1": "6 As (4 at 2.75 and 2 at 2.76 Å) [ScAs₆ octahedron]", "Sc2": "6 As (2 at 2.72 and 4 at 2.73 Å) [ScAs₆ octahedron]", "Mg": "6 As (4 at 2.74 and 2 at 2.75 Å) [MgAs₆ octahedron]", "Hf": "6 As (2 at 2.71 and 4 at 2.72 Å) [HfAs₆ octahedron]", "As1": "1 Hf at 2.71 Å, 3 Sc (2 at 2.73 and 1 at 2.76 Å) and 2 Mg at 2.74 Å", "As2": "2 Hf at 2.72 Å, 3 Sc (1 at 2.72 and 2 at 2.75 Å) and 1 Mg at 2.75 Å"}, "shortest_distances_of_other_pairs_Å": {"Sc–Mg": 3.86, "Sc–Hf": 3.86, "Sc–Sc": 3.86, "Mg–Mg": 3.86, "Hf–Hf": 3.86, "Mg–Hf": 3.87}, "lowest_mixture_of_other_formulas": [{"formula": "Sc5HfAs6", "space_group": "C2/m", "share_of_atoms": 0.6, "formation_energy_eV_per_atom": -1.54, "structure_is_from": "Alexandria"}, {"formula": "MgHfAs2", "space_group": "R-3m", "share_of_atoms": 0.2, "formation_energy_eV_per_atom": -0.932, "structure_is_from": "Alexandria"}, {"formula": "Mg3As2", "space_group": "Ia-3", "share_of_atoms": 0.125, "formation_energy_eV_per_atom": -0.794, "structure_is_from": "the Materials Project"}, {"formula": "HfAs2", "space_group": "Pnma", "share_of_atoms": 0.075, "formation_energy_eV_per_atom": -0.842, "structure_is_from": "the Materials Project"}], "energy_above_that_mixture_meV_per_atom": 26}, "notes_on_the_results": {"notes": ["Through its 6 As, Sc1 shares edges with 6 Sc, 4 Mg and 2 Hf, and corners with 6 Hf. Through its 6 As, Sc2 shares edges with 6 Sc, 2 Mg and 4 Hf, and corners with 6 Mg. Through its 6 As, Mg shares edges with 6 Sc, 2 Mg and 4 Hf, and corners with 6 Sc. Through its 6 As, Hf shares edges with 6 Sc, 4 Mg and 2 Hf, and corners with 6 Sc.", "The formation energy is relative to hcp Sc (ferromagnetic in r²SCAN, unlike the real metal; the moments lower that metal by about 40 meV per Sc atom), hcp Mg, hcp Hf and black As (not its usual form).", "No lower state came from starting with parallel spins.", "Its electrons could fill whole bands, but these overlap the next by at least 1.11 eV."]}, "run_times": {"relaxation_and_ground_state": ["The learned potential PET-MAD, first guess at the structure, which DFT may not use (8 atoms): 13 s on 4 vCPUs (AMD EPYC).", "r²SCAN single point, 4 runs (8 atoms): from 12 s (54 k-points, spin-polarised) to 21 s (224 k-points, spin-polarised, light settings) on 4 vCPUs (AMD EPYC), summing to 64 s.", "r²SCAN single point (8 atoms, 560 k-points): 11 s on 16 vCPUs (AMD EPYC).", "r²SCAN relaxation (8 atoms, 240 k-points, 4 steps): 10 s on 16 vCPUs (AMD EPYC).", "r²SCAN single point with band energies (8 atoms, 250 k-points, bands at 384 k-points): 14 s on 16 vCPUs (AMD EPYC).", "r²SCAN single point with density of states (8 atoms, 128 k-points, 1,024-point k-mesh for the density of states): 10 s on 16 vCPUs (AMD EPYC).", "r²SCAN+SOC single point with density of states (8 atoms, 128 k-points, 1,024-point k-mesh for the density of states): 37 s on 16 vCPUs (AMD EPYC).", "Together these used 27 vCPU-minutes."]}}